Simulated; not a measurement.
{"series": "Loss of H from TiHZ3 as a radical, in the gas", "what_changes": "the ligand Z, which stays", "about": "These values are gathered from the members' own records, and the series may have further members that aren't given here. A pair of members is compared in the methods that have both. The methods disagree on it if two put it in opposite orders, each by more than any stated margin, and it's otherwise too close to tell if one is within that margin. Signs are counted likewise. A percentage is null where the mean size is within the margin. Agreement between methods doesn't show that they're right.", "quantities": [{"quantity": "the reaction's enthalpy at 298 K, in kJ/mol", "methods_and_checks": ["Single points, in Gaussian bases, on PBE0-D3(BJ) structures, with shared vibrational and spin–orbit terms. CCSD(T) is in a triple-zeta basis, with MP2's correction to quadruple zeta. A member may never have been made. The check that follows covers only the members that are marked as within it. On 30 measured transition metals' bond enthalpies (nearly all to F, Cl or methyl, and none of them to Zr or Hf), ωB97M-V is off by a mean of 18 kJ/mol (4.8%), and passes the marks that were set beforehand."], "members": [{"member": "TiH4 (Z = H)", "ωB97M-V": 224.4, "PBE0-D3(BJ)": 218.7, "r²SCAN-D4": 241.4, "ωB97M(2)": 223.3, "CCSD(T)": 235.5}, {"member": "TiHCl3 (Z = Cl)", "ωB97M-V": 200.9, "PBE0-D3(BJ)": 198.5, "r²SCAN-D4": 225.3, "ωB97M(2)": 212.9, "CCSD(T)": 220.5}, {"member": "TiH(NMe2)3 (Z = NMe2, dimethylamido)", "ωB97M-V": 278.6, "PBE0-D3(BJ)": 271.0, "r²SCAN-D4": 290.7, "ωB97M(2)": 292.8, "CCSD(T)": 299.2}, {"member": "TiH(OMe)3 (Z = OMe, methoxo)", "ωB97M-V": 244.3, "PBE0-D3(BJ)": 239.1, "r²SCAN-D4": 261.3, "ωB97M(2)": 251.8, "CCSD(T)": 256.5}], "agreement": {"margin": 4.0, "all methods": {"on_each_member's_sign": {"agree": 4, "disagree": 0}, "on_each_pair's_order": {"agree": 6, "disagree": 0}}, "PBE0-D3(BJ) against ωB97M-V": {"on_each_member's_sign": {"agree": 4, "disagree": 0}, "on_each_pair's_order": {"agree": 6, "disagree": 0}, "mean_difference": -5.23, "mean_absolute_difference_as_percent_of_the_mean_size": 2.2, "mean_absolute_difference_in_changes_between_members_as_percent_of_their_mean_size": 6.4}, "r²SCAN-D4 against ωB97M-V": {"on_each_member's_sign": {"agree": 4, "disagree": 0}, "on_each_pair's_order": {"agree": 6, "disagree": 0}, "mean_difference": 17.6, "mean_absolute_difference_as_percent_of_the_mean_size": 7.4, "mean_absolute_difference_in_changes_between_members_as_percent_of_their_mean_size": 14.6}, "ωB97M(2) against ωB97M-V": {"on_each_member's_sign": {"agree": 4, "disagree": 0}, "on_each_pair's_order": {"agree": 6, "disagree": 0}, "mean_difference": 8.15, "mean_absolute_difference_as_percent_of_the_mean_size": 3.7, "mean_absolute_difference_in_changes_between_members_as_percent_of_their_mean_size": 19.9}, "CCSD(T) against ωB97M-V": {"on_each_member's_sign": {"agree": 4, "disagree": 0}, "on_each_pair's_order": {"agree": 6, "disagree": 0}, "mean_difference": 15.9, "mean_absolute_difference_as_percent_of_the_mean_size": 6.7, "mean_absolute_difference_in_changes_between_members_as_percent_of_their_mean_size": 14.2}}}, {"quantity": "the length of the bond that breaks, in Å", "methods_and_checks": ["Relaxed in PBE0-D3(BJ), in the DFT code. On 33 measured gas-phase bond lengths, PBE0-D3(BJ) is off by a mean of 0.009 Å (0.5%), and passes the marks that were set beforehand."], "members": [{"member": "TiH4 (Z = H)", "PBE0-D3(BJ)": 1.694}, {"member": "TiHCl3 (Z = Cl)", "PBE0-D3(BJ)": 1.659}, {"member": "TiH(NMe2)3 (Z = NMe2, dimethylamido)", "PBE0-D3(BJ)": 1.736}, {"member": "TiH(OMe)3 (Z = OMe, methoxo)", "PBE0-D3(BJ)": 1.7}]}]}